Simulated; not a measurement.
{"formula": "NaTl3U2S6", "space_group": "C2/m", "property": "Bader charges", "method": {"name": "r²SCAN+rVV10, with Bader's analysis of the density", "program": "our DFT code", "known_error": "In our tests on over 100 crystals, our DFT code's and VASP's mean charges of an element differed by 0.01 e in the median, and by about 0.3 e at most, in perchlorates, where our DFT code's match a calculation with all the electrons."}, "notes": ["A Bader charge is not an oxidation state: in a salt it's usually smaller, and in an alloy it also counts how the atoms share the space.", "Our own script averages the atoms' charges, and gives any maximum of the density on a bond between two like atoms of a non-metal or metalloid to those atoms.", "Electrons between the atoms, as in an electride, count as an atom's unless the density has a maximum there.", "The values leave out spin–orbit coupling.", "The remaining notes are on the crystal's structure and ground state.", "A partly filled 5f shell has several states in r²SCAN, and a calculation can end in one that is up to 0.1 eV per atom above the lowest, with another gap and another ranking of the magnetic orders.", "The ground state's moments on uranium are the spins alone, without the orbital moments that spin–orbit coupling brings. The real moments on uranium, and their order, may be quite different, or they may vanish.", "r²SCAN puts the filled 5f levels of uranium too high and the empty ones too low, which can close a gap, and then makes its magnetic order unreliable.", "r²SCAN+rVV10 can give a metal moments that are too large, or that the real one lacks, and can choose the wrong order."], "caution": "The crystal's structure or ground state is in some doubt; see the notes after the results.", "values": {"mean_charges_e": {"Na": 0.86, "Tl": 0.6, "U": 2.07, "S": -1.14}, "mean_basin_volumes_Å3": {"Na": 9.3, "Tl": 29.8, "U": 19.9, "S": 29.4}}, "structure": {"cell": {"a": 18.866, "b": 4.073, "c": 8.701, "beta": 109.63}, "sites": [["Na", "2a", 0, 0, 0], ["Tl", "2c", 0, 0, 0.5], ["Tl", "4i", 0.3463, 0, 0.1734], ["U", "4i", 0.335, 0, 0.6813], ["S", "4i", 0.1691, 0, 0.1141], ["S", "4i", 0.1797, 0, 0.5449], ["S", "4i", 0.4778, 0, 0.7571]], "relaxed_in": "r²SCAN+rVV10", "starting_structure": "a calculated one from the Alexandria database"}, "ground_state": {"method": "r²SCAN+rVV10", "program": "our DFT code", "energy_above_hull_meV_per_atom": 38, "magnetic_order": "ferromagnetic", "kind_of_order_is_decided_in_this_method": false}, "notes_on_the_results": {"notes": ["The remaining notes are on the crystal's structure and ground state.", "The magnetic order is undecided, since the lowest states are too close to rank with confidence.", "Spin–orbit coupling takes the ground state's density of states at the Fermi level from 0.33 to 0.48 per eV per atom."]}, "run_times": {"this_property": ["Our DFT code, r²SCAN+rVV10 single point with Bader charges (12 atoms, 288 k-points, spin-polarised): 2.7 min on 16 vCPUs (Intel Xeon)."]}}